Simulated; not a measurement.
{"formula": "Hf4Fe3Cu", "space_group": "P4/mmm", "property": "plasma frequency and Fermi velocity", "method": {"name": "r²SCAN", "program": "The DFT code and BoltzTraP2 26.3.1", "known_error": "In our tests on 28 metals, its plasma frequencies missed the measured ones by 13% in the median and were mostly too high, most of all in the magnets Fe and FeSn, at 1.7 and 2.6 times the measured."}, "notes": ["BoltzTraP2 interpolated the bands from 1012 irreducible k-points. The sums over the Fermi surface are at 300 K, without spin–orbit coupling. The plasma frequency is Drude's, unscreened. All electrons are taken to have one mean free path λ, which isn't calculated. Correlations that make electrons heavier are left out.", "These are the figures of the magnetic order that is given, and can change much with that order.", "The remaining notes are on the crystal's structure and ground state.", "r²SCAN puts the magnetic metals Cr, Fe and Co too low in energy beside many of their compounds, so one that has been made can seem unstable, most of all where that element is among its competing phases.", "r²SCAN can give a metal moments that are too large, or that the real one lacks, and can choose the wrong order."], "caution": "The crystal's structure or ground state is in some doubt; see the notes after the results.", "values": {"plasma_frequency_eV": 3.63, "rms_fermi_velocity_1e5_m_per_s": 3.85, "resistivity_times_mean_free_path_1e-16_ohm_m2": 15.8, "lowest_plasma_frequency_eV": 2.63, "highest_plasma_frequency_eV": 4.04, "resistivity_times_mean_free_path_along_best_axis_1e-16_ohm_m2": 12.9, "resistivity_times_mean_free_path_along_worst_axis_1e-16_ohm_m2": 28.5, "spin_polarisation_of_current_percent": 28}, "structure": {"cell": {"a": 3.167, "c": 12.668}, "sites": [["Hf", "2g", 0, 0, 0.1223], ["Hf", "2g", 0, 0, 0.3668], ["Fe", "1c", 0.5, 0.5, 0], ["Fe", "2h", 0.5, 0.5, 0.2484], ["Cu", "1d", 0.5, 0.5, 0.5]], "relaxed_in": "r²SCAN", "starting_structure": "a calculated one from the Alexandria database"}, "ground_state": {"method": "r²SCAN", "program": "dft", "energy_above_hull_meV_per_atom": 71, "magnetic_order": "ferrimagnetic", "kind_of_order_is_decided_in_this_method": false}, "notes_on_the_results": {"notes": ["The plasma frequency is 4.04 eV in the ab plane and 2.63 along c, with a root mean square of 3.63.", "The resistivity times λ is 12.9 × 10⁻¹⁶ Ω m² in the ab plane and 28.5 along c, with a harmonic mean of 15.8.", "The mean plasma frequency is 2.90 eV for the majority spin and 2.18 eV for the minority spin, which add in squares. In these sums the two spins have 0.24 and 0.29 states per eV and atom, with root-mean-square velocities of 4.57 and 3.14 × 10⁵ m/s. With one relaxation time, the current's spin polarisation is 28%, in favour of the majority spin.", "The remaining notes are on the crystal's structure and ground state.", "The magnetic order is undecided, since the lowest states are too close to rank with confidence."]}, "run_times": {"this_property": ["r²SCAN single point with band energies, 8 runs (8 atoms, 784 k-points, spin-polarised): from 26 s (bands at 77 k-points) to 51 s (bands at 396 k-points) on 16 vCPUs (AMD EPYC), summing to 5.3 min.", "BoltzTraP2, band interpolation and Boltzmann transport, 4 runs (8 atoms, 17 bands): from 6 s (77 irreducible k-points) to 13 s (1,012 irreducible k-points) on 4 vCPUs (AMD EPYC), summing to 35 s.", "Together these used 87 vCPU-minutes."]}}